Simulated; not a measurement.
{"formula": "Zr3GaAl3", "space_group": "C2/m", "property": "relaxed structure and formation energy", "method": {"name": "r²SCAN", "program": "dft", "known_error": "On alloys and other crystals with few anions or none in our tests, it missed measured formation enthalpies by 0.05 eV per atom and volumes by 1.5% on average. Its competing phases and elements may have used any of our builds. Put on one zero, their energies agreed within 0.13 meV per atom in nine of ten, but about one magnetic run in fifty ended in another state."}, "notes": ["A learned potential took the relaxation's first steps, and DFT finished it. No distortion of lower symmetry was looked for, except any that an order of spins or orbitals brings, so the crystal may be unstable against one.", "The hull is built from a list of measured and predicted phases of these elements, in the same method. Most of those were relaxed by a learned potential and then loosely by DFT, which in a few left the potential's cell as it was.", "In our tests the cohesive energies of 22 transition metals missed by 0.4 eV per atom on average, and a compound carries its elements' errors in proportion.", "The states at the Fermi level are averaged over about 0.1 eV.", "A label such as Zr1 counts that element's sites, in the structure's order.", "The formation energy is relative to ω-Zr (lower in r²SCAN than its usual form), α-Ga and fcc Al.", "Our list of phases has no other structure of this formula, so none was compared."], "structure": {"cell": {"a": 10.335, "b": 3.961, "c": 13.756, "beta": 108.29}, "sites": [["Zr", "4i", 0.0098, 0, 0.3737], ["Zr", "4i", 0.1113, 0, 0.9246], ["Zr", "4i", 0.2381, 0, 0.229], ["Ga", "4i", 0.2757, 0, 0.625], ["Al", "4i", 0.3652, 0, 0.4599], ["Al", "4i", 0.3888, 0, 0.9247], ["Al", "4i", 0.4898, 0, 0.7771]], "relaxed_in": "r²SCAN", "before_relaxation": {"source": "a calculated one from the Alexandria database", "space_group": "C2/m", "cell": {"a": 10.379, "b": 3.967, "c": 13.82, "beta": 108.25}, "sites": [["Zr", "4i", 0.0082, 0, 0.3728], ["Zr", "4i", 0.1122, 0, 0.9253], ["Zr", "4i", 0.2374, 0, 0.2288], ["Ga", "4i", 0.2772, 0, 0.6256], ["Al", "4i", 0.3658, 0, 0.4603], ["Al", "4i", 0.3884, 0, 0.9245], ["Al", "4i", 0.4918, 0, 0.778]]}}, "values": {"formation_energy_eV_per_atom": -0.55, "energy_above_hull_meV_per_atom": 72, "cohesive_energy_eV_per_atom": 4.93, "band_gap_eV": 0.0, "states_at_fermi_level_per_eV_per_atom": 0.44, "unenhanced_sommerfeld_coefficient_mJ_per_K2_per_mol_of_atoms": 1.04, "density_g_per_cm3": 5.27, "volume_Å3_per_atom": 19.09, "magnetic_order": "none", "dimensions_of_bonding": 3, "is_polar": false, "nearest_neighbours_Å": {"Ga–Al": 2.52, "Al–Al": 2.56, "Zr–Al": 2.83}, "neighbours": {"Zr1": "6 Al (2 at 2.87, 2 at 2.95 and 2 at 3.00 Å), 3 Ga (1 at 2.96 and 2 at 2.97 Å) and 4 Zr (2 at 3.50, 1 at 3.53 and 1 at 3.54 Å) [1 more Al at 3.49 Å]", "Zr2": "7 Al (2 at 2.83, 3 at 2.87 and 2 at 3.03 Å) and 6 Zr (1 at 3.55, 3 at 3.57 and 2 at 3.59 Å)", "Zr3": "6 Al at 2.84 to 3.06 Å, 2 Ga at 2.86 Å and 6 Zr at 3.50 to 3.59 Å", "Ga": "4 Al (3 at 2.52 and 1 at 2.71 Å) and 5 Zr (2 at 2.86, 1 at 2.96 and 2 at 2.97 Å)", "Al1": "3 Ga (2 at 2.52 and 1 at 2.71 Å), 1 Al at 2.66 Å and 5 Zr (2 at 2.95, 2 at 3.00 and 1 at 3.03 Å)", "Al2": "2 Al at 2.56 and 2.57 Å (99° apart) and 7 Zr (3 at 2.87, 2 at 2.89 and 2 at 3.03 Å)", "Al3": "1 Ga at 2.52 Å, 1 Al at 2.56 Å and 7 Zr at 2.83 to 3.06 Å"}, "shortest_distances_of_other_pairs_Å": {"Ga–Ga": 3.86}, "lowest_mixture_of_other_formulas": [{"formula": "Zr6Al7", "space_group": "R-3m", "share_of_atoms": 0.371, "formation_energy_eV_per_atom": -0.558, "structure_is_by_analogy": true}, {"formula": "ZrAl2", "space_group": "P6_3/mmc", "share_of_atoms": 0.343, "formation_energy_eV_per_atom": -0.607, "structure_is_from": "the Materials Project"}, {"formula": "ZrGa", "space_group": "I4_1/amd", "share_of_atoms": 0.286, "formation_energy_eV_per_atom": -0.724, "structure_is_from": "the Materials Project"}], "energy_above_that_mixture_meV_per_atom": 72}, "notes_on_the_results": {"notes": ["No lower state came from starting with parallel or opposed spins."]}, "run_times": {"relaxation_and_ground_state": ["The learned potential PET-MAD, first guess at the structure, which DFT may not use (14 atoms): 10 s on 4 vCPUs (AMD EPYC).", "r²SCAN single point, 4 runs (14 atoms): from 13 s (144 k-points, light settings) to 19 s (36 k-points, spin-polarised) on 4 vCPUs (Intel Xeon), summing to 66 s.", "r²SCAN single point, 9 runs: from 6 s (14 atoms, 144 k-points, spin-polarised, light settings) to 37 s (28 atoms, 72 k-points, spin-polarised, light settings) on 16 vCPUs (AMD EPYC), summing to 2.7 min.", "r²SCAN relaxation (14 atoms, 144 k-points, 5 steps): 13 s on 16 vCPUs (AMD EPYC).", "r²SCAN single point with band energies (14 atoms, 200 k-points, bands at 253 k-points): 20 s on 16 vCPUs (AMD EPYC).", "Together these used 57 vCPU-minutes."]}}